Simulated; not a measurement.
{"formula": "CsSbS2", "space_group": "P2_1/c", "property": "surface energy and band edges", "of": {"face": "(0 1 0)", "termination": "S, with Sb at 0.76 Å beneath it as cut"}, "method": {"name": "r²SCAN+rVV10 on a slab, with HSE06 for the band edges that are marked so", "program": "dft", "known_error": "In our tests on ten faces, ionisation energies were on average 0.4 eV off in HSE06 and 0.8 in r²SCAN, and up to 1.1 and 1.7 too low (MgO), and seven faces' affinities 0.3 and 0.4 eV off on average, and up to 0.9 and 1.2; the surface energy is untested."}, "notes": ["The band edges are the crystal's own, and leave out the face's states in the gap.", "The cut parts a slightly buckled plane of atoms, and a face that ends in the whole plane can have very different values.", "The cut breaks 11.4 Cs–S (3.55 to 3.78 Å) and 3.8 Sb–S (2.63 Å) bonds per nm², for the two new faces together.", "The slab is bare and stoichiometric. A learned potential (PET-OMat) chose its cut and starting positions, from which r²SCAN+rVV10 relaxed it, with its middle held. A reconstruction may have been missed.", "The values leave out spin–orbit coupling.", "The remaining notes are on the crystal's structure and ground state.", "The gap in r²SCAN+rVV10 is typically 20 to 30% too narrow, by our tests."], "structure": {"cell": {"a": 7.539, "b": 9.802, "c": 7.121, "beta": 102.32}, "sites": [["Cs", "4e", 0.1564, 0.0688, 0.2896], ["Sb", "4e", 0.4059, 0.6675, 0.3617], ["S", "4e", 0.1849, 0.7452, 0.547], ["S", "4e", 0.3174, 0.0655, 0.8019]], "relaxed_in": "r²SCAN+rVV10", "starting_structure": "a measured one from the Crystallography Open Database", "slab": {"atoms": 48, "thickness_A": 29.4, "surface_cell": {"a": 7.12, "b": 7.54, "gamma": 102.3}}}, "values": {"surface_energy_J_per_m2": 0.32, "ionisation_energy_eV": 5.8, "electron_affinity_eV": 3.65, "ionisation_energy_hse06_eV": 6.11, "electron_affinity_hse06_eV": 3.49, "gap_at_face_eV": 1.96, "filled_surface_states_above_valence_top_eV": 0.19, "tensile_surface_stress_averaged_over_directions_N_per_m": 0.2, "outer_atoms_move_out_from_slab_middle_A": {"S": -0.2}}, "ground_state": {"method": "r²SCAN+rVV10", "program": "dft", "energy_above_hull_meV_per_atom": 0, "magnetic_order": "none"}, "run_times": {"this_property": ["The learned potential PET-OMat, first guess at the structure, which DFT may not use (16 atoms): 13 s on 4 vCPUs (Intel Xeon).", "The learned potential PET-OMat, screening and relaxations of candidate slabs, 3 runs (at most 128 atoms): from 62 s (1 face) to 7.5 min (15 faces) on 16 vCPUs (AMD EPYC), summing to 9.7 min.", "r²SCAN+rVV10 relaxation in a fixed cell, 10 runs (cell with vacuum): from 18 s (32 atoms, 6 k-points, 6 steps) to 60 s (48 atoms, 9 k-points, 12 steps) on 16 vCPUs (AMD EPYC), summing to 6.0 min.", "r²SCAN+rVV10 single point, 9 runs: from 14 s (16 atoms, 3×3×3 k-mesh) to 33 s (32 atoms, 9 k-points, cell with vacuum) on 4 vCPUs, summing to 3.6 min.", "r²SCAN+rVV10 single point, 8 runs (cell with vacuum): from 14 s (32 atoms, 9 k-points) to 31 s (48 atoms, 9 k-points) on 16 vCPUs (AMD EPYC), summing to 2.8 min.", "r²SCAN+rVV10 single point with band energies, 5 runs (48 atoms, cell with vacuum): from 42 s (9 k-points, bands at 14 k-points) to 78 s (6 k-points, bands at 17 k-points) on 16 vCPUs (AMD EPYC), summing to 4.6 min.", "r²SCAN+rVV10 single point with band energies (16 atoms, 20 k-points, bands at 1 k-point): 11 s on 4 vCPUs (AMD EPYC).", "HSE06 single point with band energies (16 atoms, 20 k-points, bands at 4 k-points): 24 s on 16 vCPUs (AMD EPYC).", "HSE06 single point, 4 runs (32 atoms, cell with vacuum): from 36 s (2 k-points) to 54 s (4 k-points) on 16 vCPUs (AMD EPYC), summing to 3.0 min.", "Together these used 7.3 vCPU-hours.", "These runs were for 5 cuts of its faces together."]}}